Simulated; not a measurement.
{"formula": "BaSrY4Cu2O10", "space_group": "Pmc2_1", "property": "refractive index and optical absorption", "method": {"name": "r²SCAN by independent particles, moved to HSE06's gap, without excitons, local fields, phonons or spin–orbit coupling", "program": "dft", "known_error": "We have no test on magnets, and in our tests on 54 other crystals with direct gaps over 1.2 eV, it missed the refractive index measured below the gap by 3% on average."}, "notes": ["The onsets share the error of HSE06's gap. In our tests on nine magnetic oxides of copper, HSE06's gap was always wider than the measured one, by 1.4 eV on average.", "The remaining notes are on the crystal's structure and ground state.", "r²SCAN can choose the wrong magnetic order, or give one to a crystal that really has none."], "caution": "Some of these results are doubtful; see the notes after them.", "structure": {"cell": {"a": 5.632, "b": 7.13, "c": 12.071}, "sites": [["Ba", "2a", 0, 0.1826, 0.0001], ["Sr", "2b", 0.5, 0.3296, 0.185], ["Y", "2a", 0, 0.3551, 0.6682], ["Y", "2a", 0, 0.3635, 0.3812], ["Y", "2b", 0.5, 0.1346, 0.8062], ["Y", "2b", 0.5, 0.1455, 0.5205], ["Cu", "2a", 0, 0.0334, 0.2544], ["Cu", "2b", 0.5, 0.4687, 0.9321], ["O", "2a", 0, 0.328, 0.193], ["O", "2b", 0.5, 0.1736, 0.9985], ["O", "4c", 0.2424, 0.0863, 0.6618], ["O", "4c", 0.2471, 0.1054, 0.3658], ["O", "4c", 0.2582, 0.4007, 0.8189], ["O", "4c", 0.2583, 0.4174, 0.5277]], "relaxed_in": "r²SCAN", "starting_structure": "a calculated one from the Materials Project"}, "values": {"refractive_index_at_long_wavelengths": 1.97, "electronic_permittivity": 3.89, "refractive_index_at_589_nm": 2.02, "refractive_index_at_589_nm_by_polarisation": {"along a": 2.04, "along b": 1.96, "along c": 2.05}, "birefringence_at_long_wavelengths": 0.077, "birefringence_at_589_nm": 0.098, "abbe_number": 29, "onset_of_direct_absorption_at_1_per_μm_eV": 3.82, "onset_above_band_gap_eV": 0.0, "onset_of_direct_absorption_at_10_per_μm_eV": 3.87, "direct_absorption_at_589_nm_per_μm": 0, "efficiency_of_an_ideal_solar_cell_0.5_μm_thick_by_direct_absorption_percent": 0.2}, "ground_state": {"method": "r²SCAN", "program": "dft", "energy_above_hull_meV_per_atom": 21, "magnetic_order": "antiferromagnetic"}, "notes_on_the_results": {"notes": ["Every transition is moved up by 2.19 eV, which makes the least direct gap 3.82 eV, as in HSE06. That is also its band gap.", "The transition across r²SCAN's least direct gap is forbidden or nearly so: its Kane energy 2|p|²/m is under 0.01 eV. No transition at that point up to 3.0 eV higher has a mean Kane energy of 1 eV. But absorption is strong just above that gap, so the transition across the least direct gap doesn't describe the edge.", "Some polarisation reaches 1 per μm at 3.82 eV, and at 3.90 eV all of them do, a spread of 0.08 eV. By axis, it is first reached at 3.82 eV along a, 3.90 eV along b and 3.82 eV along c.", "Up to 11 eV, the mean ε₂, smoothed by 0.1 eV, has peaks of 2.4 at 4.0 eV and 0.88 at 5.2 eV.", "The shift exceeds the gap that it corrects, so the strength of the absorption near the edge is uncertain. Where that absorption is strong, the index is uncertain too, even at long wavelengths. In a magnet one shift for all transitions is crude, and those within an ion's own shell, which colour many such crystals, are missing.", "The order of its spins splits polarisations that the given structure makes alike, so the spread of the onsets is unsure, and the birefringence may owe something to that order.", "The remaining notes are on the crystal's structure and ground state.", "Without a U, the gap in r²SCAN of a compound with moments on an open d shell can be several times too narrow."]}, "run_times": {"this_property": ["HSE06 single point with band energies (72 atoms, 4 k-points, bands at 6 k-points, spin-polarised): 2.3 min on 32 vCPUs (AMD EPYC).", "r²SCAN single point with independent-particle optics (72 atoms, 48 k-points, 653 bands, k·p interpolation between the k-points, spin-polarised): 15 min on 16 vCPUs (AMD EPYC).", "r²SCAN single point with independent-particle optics (72 atoms, 48 k-points, 1 k-point for the optics, 220 empty bands, spin-polarised): 13 min on 16 vCPUs (AMD EPYC).", "Together these used 8.9 vCPU-hours."]}}